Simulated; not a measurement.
{"formula": "Cu2GaAlS4", "space_group": "I-4", "property": "Pockels effect", "method": {"name": "r²SCAN perturbation theory for χ⁽²⁾, the Raman tensors, the Born charges and the vibrations at Γ, in a clamped cell at 0 K and at low optical frequency", "program": "The DFT code, with our own scripts for combining those by Veithen, Gonze and Ghosez's formula", "known_error": "In our tests on ten bulk crystals with gaps over 1.5 eV in r²SCAN, a main entry was typically 16% from the measured one and 0.6 to 1.3 times it, but three or four times off against films of AlN and GaN, and other entries were rougher."}, "notes": ["r is in Voigt's notation, with x, y and z along a, b and c. Symmetry gives the entries that aren't listed, and all change sign in the inverted crystal.", "Each largest value is over all polarisations of the light and directions of the field. The field's sense, which isn't given, is the one that makes r positive, and its parts' signs follow that.", "A field E changes the refractive index n by −n³rE/2.", "The remaining notes are on the crystal's structure and ground state.", "r²SCAN puts Cu's and Ag's filled d levels too high, so such a compound's gap is typically 0.6 to 1.1 eV too narrow, and can close."], "caution": "Some of these results are doubtful; see the notes after them.", "structure": {"cell": {"a": 5.308, "c": 10.49}, "sites": [["Cu", "2a", 0, 0, 0], ["Cu", "2c", 0, 0.5, 0.25], ["Ga", "2b", 0, 0, 0.5], ["Al", "2d", 0, 0.5, 0.75], ["S", "8g", 0.2465, 0.252, 0.626]], "relaxed_in": "r²SCAN", "starting_structure": "a calculated one from the Materials Project"}, "values": {"largest_r_pm_per_V": 1.15, "largest_n3r_pm_per_V": 19.7, "largest_n3r_over_the_permittivity_along_the_field_pm_per_V": 2.26, "of_the_largest_r": {"light_polarised": "at θ = 53° from z and φ = −40° from x", "field": "at θ = 58° from z and φ = −39° from x", "electrons_part_pm_per_V": 0.27, "ions_part_pm_per_V": 0.88, "clamped_permittivity_along_the_field": 8.74, "vibrations_that_give_most": [{"frequency_cm-1": 269, "part_pm_per_V": 0.37, "kinetic_energy": "82% on S and 15% on Cu"}, {"frequency_cm-1": 271, "part_pm_per_V": 0.25, "kinetic_energy": "75% on S, 13% on Al and 12% on Cu"}, {"frequency_cm-1": 190, "part_pm_per_V": 0.23, "kinetic_energy": "34% on S, 28% on Cu, 20% on Al and 18% on Ga"}]}, "r_pm_per_V": {"r41": -0.99, "r63": -0.93, "r51": 0.2, "r13": 0.18}, "electrons_parts_pm_per_V": {"r41": -0.19, "r63": -0.18, "r51": 0.25, "r13": 0.24}, "ions_parts_pm_per_V": {"r41": -0.81, "r63": -0.75, "r51": -0.05, "r13": -0.06}, "refractive_indices_for_light_polarised": {"across c": 2.586, "along c": 2.57}}, "ground_state": {"method": "r²SCAN", "program": "dft", "energy_above_hull_meV_per_atom": 1, "magnetic_order": "none"}, "notes_on_the_results": {"notes": ["The electrons' response keeps r²SCAN's own gap, which is about 1.7 eV on its k-mesh, though a mesh can miss the band edges. The cell is clamped, as above its acoustic resonances, so the part that a piezoelectric strain adds is left out.", "The product n³r is largest for about the same light and field as r.", "The ratio of n³r to the clamped permittivity along the field is largest for about the same light and field as r.", "The k-points, the basis and the real-space grids leave an error of up to about 17% of the largest entry of χ⁽²⁾ or of the Raman tensors. That is the program's own bound, whose part from the k-points was 2 to 25 times the true error in our tests. Where copper's 3d shell is filled, it lies too high in r²SCAN, which tends to make the gap far too narrow, so the electrons' response may be several times too large."]}, "run_times": {"this_property": ["r²SCAN DFPT Raman tensors and χ⁽²⁾ with their ground state, 2 runs (8 atoms, 6×6×6 k-mesh for the field's response in a reduced basis): 3.7 min (5×5×5 k-mesh) and 9.2 min (6×6×6 k-mesh) on 16 vCPUs.", "r²SCAN DFPT Γ-point phonons, permittivity and Born charges with their ground state (8 atoms, 5×5×5 k-mesh, 6×6×6 k-mesh for the field's response in a reduced basis): 2.5 min on 16 vCPUs (AMD EPYC).", "Together these used 4.1 vCPU-hours."]}}